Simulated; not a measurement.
{"formula": "TaCo2", "space_group": "P6_3/mmc", "property": "electron–phonon coupling and superconductivity", "method": {"name": "An attempt at harmonic phonons and their coupling to the electrons by linear response in r²SCAN, without spin–orbit coupling", "program": "dft", "known_error": "In our tests, several metals that have been made had an imaginary phonon in PBEsol, and of the 48 that didn't, three had one in r²SCAN."}, "notes": ["The run wasn't on the structure given, but on the one to which it relaxes again in r²SCAN without moments.", "The remaining notes are on the crystal's structure and ground state.", "r²SCAN puts the magnetic metals Cr, Fe and Co too low in energy beside many of their compounds, so one that has been made can seem unstable, most of all where that element is among its competing phases.", "r²SCAN can give a metal moments that are too large, or that the real one lacks, and can choose the wrong order."], "caution": "The crystal's structure or ground state is in some doubt; see the notes after the results.", "values": {"electron_phonon_coupling_lambda": null, "superconducting_temperature_K": null}, "structure": {"cell": {"a": 4.784, "c": 7.766}, "sites": [["Ta", "4f", "1/3", "2/3", 0.0584], ["Co", "2a", 0, 0, 0], ["Co", "6h", 0.8297, 0.6594, 0.25]], "relaxed_in": "r²SCAN", "starting_structure": "a calculated one from the Materials Project"}, "ground_state": {"method": "r²SCAN", "program": "dft", "energy_above_hull_meV_per_atom": 38, "magnetic_order": "ferromagnetic", "kind_of_order_is_decided_in_this_method": false}, "notes_on_the_results": {"notes": ["No value is given. The ground state has moments, which a run in PBEsol didn't keep, and this calculation is of the crystal without them.", "In r²SCAN it has an imaginary harmonic phonon, of 5.6i meV at Γ. The crystal may distort, or be held by its atoms' own motion, or the functional may be wrong. In that phonon, Co has 100% of the atoms' mean square displacement. That displacement is 100% in the plane of a and b. Of the mean square motion between Co and its nearest neighbours (Co), nearly all is across the bonds.", "The remaining notes are on the crystal's structure and ground state.", "Another structure of this formula, one built by analogy in space group I4/mmm, lies 16 meV per atom below the crystal.", "The magnetic order is undecided, since the lowest states are too close to rank with confidence."]}, "run_times": {"this_property": ["r²SCAN single point, 2 runs (12 atoms): 7 s (75 k-points) and 20 s (847 k-points) on 4 vCPUs (Intel Xeon).", "r²SCAN relaxation (12 atoms, 320 k-points, 6 steps): 17 s on 16 vCPUs (Intel Xeon).", "r²SCAN DFPT electron–phonon coupling with its ground state, Boltzmann resistivity and Eliashberg equations, stopped early after an imaginary phonon (12 atoms, 144 k-points, 18-point q-mesh): 2.7 min on 60 vCPUs (AMD EPYC).", "Together these used 2.8 vCPU-hours."]}}